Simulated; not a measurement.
{"material": "amorphous Ta₆₄Mg₃₆ oxide", "family": "amorphous high-κ oxides", "design": {"base": "Ta", "second": "Mg", "second_percent": 36, "third": null, "third_percent": 0, "fourth": null, "fourth_percent": 0, "nitrogen": 0}, "nominal_atomic_percent": {"Mg": 12.16, "O": 66.22, "Ta": 21.62}, "method": "One cell of this glass, which learned potentials quenched from the melt and DFT then relaxed. One cell's values scatter about the glass's. Springs kept the hot anions from pairing. So fast a quench leaves more disorder than a real glass has, and the composition may really crystallise or unmix. VASP then calculated the cells in r²SCAN+rVV10 at one k-point, without spin. A learned potential proposes how the ions follow a strain or a field, and directions in which it slides are pinned. That can leave one cell's modulus a fifth too high. The moduli are Voigt's averages, an upper bound. Neighbours are counted within 1.32 times the cation's usual distance to its three nearest anions, and their means are over the cations. The mean bond length averages each kind of bond's median. The formation energy is from the elements' crystals and molecules, with no correction. The electrons' responses are plain r²SCAN's. The spectrum is of independent electrons on a finer mesh, with the empty bands raised by HSE06's shift. Tauc's line is fitted where α is 30,000 to 200,000 per cm, and no gap is given where it ends well below the cells' lowest transitions. The index is at 633 nm, from ε∞ in a finite field, with that spectrum's dispersion.", "check_against_measurements": {"summary": "Against measurements on dense films and bulk glasses of oxides and oxynitrides, this method's mean error, and its root-mean-square error in a change, were: density 1% low and 5% (45 cases); Young's modulus 18% low and 21% (29 cases); index 1% high and 3% (34 cases); dielectric constant κ 3% low and 37% (76 cases); Tauc gap 13% low and 23% (31 cases, and 1 with no value). Over amorphous materials of all sorts, they were 1% high and 2% for 50 bond lengths, and 1% high and 13% for 53 coordination numbers. No formation energy or thermal conductivity was compared.", "properties": {"density": {"bar": "met", "least_change_taken_as_resolved": "12%"}, "Young's modulus": {"bar": "missed, with an error in a change of 21% (23% among films), against a bar of 11% and 64% for predicting no change", "least_change_taken_as_resolved": "26%"}, "refractive index": {"bar": "missed, with an error in a change of 4.1% among films, against a bar of 3.5% and 19% for predicting no change", "least_change_taken_as_resolved": "7%"}, "dielectric constant κ": {"bar": "missed, with an error in a change of 37% (45% among films), against a bar of 15% and 90% for predicting no change", "least_change_taken_as_resolved": "57%"}, "Tauc gap": {"bar": "missed, with an error in a change of 23%, against a bar of 9% and 39% for predicting no change", "least_change_taken_as_resolved": "26%"}, "mean bond length": {"bar": "missed, with an error in a change of 2.7% among films, against a bar of 2% and 22% for predicting no change", "least_change_taken_as_resolved": "4%"}, "mean coordination number": {"bar": "missed, with an error in a change of 13% (15% among films), against a bar of 10% and 69% for predicting no change", "least_change_taken_as_resolved": "17%"}}}, "atoms_in_the_cell": {"Mg": 12, "O": 67, "Ta": 22}, "density_g_per_cm3": 7.025, "youngs_modulus_gpa": 101.037, "mean_coordination": 5.5, "mean_bond_length_angstrom": 2.0, "formation_energy_ev_per_atom": -3.045, "static_dielectric_constant": 18.916, "refractive_index": 2.032, "tauc_gap_ev": 4.748, "bulk_modulus_gpa": 82.119, "shear_modulus_gpa": 39.012, "electronic_dielectric_constant": 3.977, "hse06_gap_between_levels_at_gamma_ev": 4.829, "failures": [], "structure_from_the_learned_potential": {"cubic_cell_side_angstrom": 10.88, "positions_angstrom": {"Mg": [[3.151, 0.707, 8.24], [10.147, 5.717, 7.335], [6.756, 4.76, 7.773], [5.286, 9.654, 6.835], [1.306, 0.14, 5.617], [0.066, 8.387, 0.971], [9.828, 3.614, 9.504], [4.032, 3.356, 9.033], [8.945, 10.879, 9.906], [7.532, 4.567, 2.269], [10.466, 8.267, 4.634], [1.364, 2.257, 3.34]], "O": [[7.59, 2.603, 2.289], [8.324, 3.151, 8.249], [1.883, 7.357, 8.091], [4.381, 3.68, 0.097], [7.012, 4.471, 4.261], [3.051, 7.09, 5.454], [3.974, 5.396, 8.896], [10.17, 1.617, 9.757], [2.53, 2.549, 8.026], [0.21, 4.084, 8.079], [5.641, 0.981, 3.948], [8.306, 5.19, 6.537], [0.487, 6.494, 1.121], [8.008, 7.869, 8.685], [5.979, 10.791, 8.241], [3.889, 6.923, 0.505], [5.702, 3.027, 8.003], [10.638, 9.201, 2.8], [9.296, 5.127, 3.217], [8.442, 0.365, 3.91], [6.596, 5.472, 9.724], [5.751, 5.09, 1.789], [10.752, 3.732, 0.381], [8.331, 10.74, 1.612], [4.512, 8.032, 7.684], [0.035, 1.565, 6.687], [8.693, 10.868, 7.765], [4.698, 9.368, 10.508], [10.434, 9.131, 8.571], [3.073, 10.771, 1.113], [1.277, 9.101, 5.124], [2.152, 2.306, 0.148], [5.643, 0.945, 1.113], [3.374, 2.139, 2.752], [5.227, 5.559, 6.465], [4.268, 0.706, 6.507], [4.756, 3.224, 5.124], [2.163, 10.106, 7.303], [2.327, 4.852, 6.399], [9.447, 5.678, 9.178], [4.808, 9.165, 4.988], [9.674, 9.863, 5.686], [9.805, 7.49, 6.462], [10.565, 10.371, 0.485], [4.3, 1.247, 9.816], [8.15, 8.155, 3.209], [7.436, 1.382, 6.15], [6.139, 9.498, 2.584], [1.759, 8.583, 10.622], [7.311, 9.724, 10.566], [10.865, 0.766, 4.241], [10.868, 4.69, 5.527], [1.688, 0.036, 9.567], [0.79, 6.814, 3.987], [1.024, 4.235, 3.065], [0.321, 1.428, 1.88], [8.683, 5.313, 0.808], [5.833, 6.847, 4.054], [9.212, 2.649, 4.925], [2.144, 2.278, 5.199], [7.177, 8.856, 6.06], [9.097, 7.957, 0.446], [7.325, 1.293, 9.885], [3.518, 5.18, 3.778], [6.605, 7.296, 0.647], [2.919, 10.785, 4.304], [2.969, 8.429, 2.603]], "Ta": [[10.614, 4.977, 1.692], [6.972, 0.969, 2.633], [3.733, 1.7, 0.975], [1.374, 9.109, 8.664], [2.938, 8.785, 4.447], [3.327, 8.764, 0.743], [1.245, 3.184, 6.873], [7.538, 8.718, 1.35], [0.675, 1.091, 10.809], [9.272, 0.844, 5.813], [5.832, 0.032, 10.099], [8.796, 8.849, 7.282], [10.051, 0.043, 2.631], [5.074, 5.463, 0.164], [7.112, 1.809, 7.98], [5.198, 4.993, 4.681], [4.013, 1.471, 4.855], [1.74, 5.402, 4.536], [6.53, 8.49, 4.245], [8.223, 6.504, 10.239], [8.919, 4.418, 4.951], [3.554, 6.527, 7.424]]}}, "structure_relaxed_by_dft": {"cubic_cell_side_angstrom": 10.81, "positions_angstrom": {"Mg": [[3.156, 0.677, 8.288], [10.108, 5.804, 7.252], [6.673, 4.709, 7.695], [5.052, 9.537, 6.82], [1.4, 0.132, 5.661], [0.089, 8.314, 0.996], [9.737, 3.655, 9.368], [4.058, 3.29, 9.08], [8.964, 10.757, 9.746], [7.501, 4.617, 2.238], [10.325, 8.241, 4.585], [1.355, 2.276, 3.378]], "O": [[7.503, 2.679, 2.18], [8.149, 3.262, 8.273], [1.818, 7.27, 8.107], [4.491, 3.602, 0.199], [7.052, 4.378, 4.244], [2.938, 6.951, 5.535], [3.938, 5.283, 8.933], [10.036, 1.652, 9.569], [2.514, 2.512, 8.13], [0.053, 3.996, 7.779], [5.672, 0.67, 3.946], [8.242, 5.209, 6.505], [0.472, 6.384, 1.078], [7.916, 7.812, 8.607], [5.923, 10.698, 8.139], [3.896, 6.872, 0.507], [5.596, 2.947, 7.902], [10.6, 9.147, 2.782], [9.248, 5.144, 3.108], [8.509, 0.691, 3.84], [6.584, 5.412, 9.632], [5.661, 5.081, 1.928], [0.014, 3.542, 0.267], [8.195, 10.584, 1.721], [4.515, 7.851, 7.702], [0.169, 1.353, 6.75], [8.581, 0.055, 7.65], [4.692, 9.26, 10.325], [10.308, 9.16, 8.481], [3.134, 10.707, 1.089], [1.121, 9.056, 5.348], [2.221, 2.314, 0.139], [5.665, 0.88, 1.112], [3.358, 2.072, 2.779], [5.103, 5.383, 6.405], [4.187, 0.673, 6.454], [4.821, 3.047, 4.929], [2.371, 9.927, 7.39], [2.25, 4.705, 6.322], [9.552, 5.728, 9.122], [4.554, 8.933, 4.981], [9.415, 9.837, 5.53], [9.641, 7.533, 6.374], [10.43, 10.445, 0.518], [4.32, 1.239, 9.786], [8.028, 8.243, 3.262], [7.538, 1.64, 6.048], [5.826, 9.122, 2.393], [1.732, 8.563, 10.599], [7.316, 9.62, 10.515], [0.087, 0.702, 4.237], [10.715, 5.253, 5.359], [1.558, 0.113, 9.529], [1.152, 7.09, 3.822], [0.981, 4.258, 3.068], [0.282, 1.535, 1.905], [8.678, 5.131, 0.685], [5.855, 6.717, 4.12], [9.61, 2.806, 5.035], [2.156, 2.189, 5.209], [6.967, 8.87, 6.021], [9.047, 7.852, 0.482], [7.333, 1.237, 9.783], [3.48, 5.093, 3.776], [6.605, 7.109, 0.624], [2.829, 10.597, 4.249], [2.938, 8.395, 2.556]], "Ta": [[10.523, 4.853, 1.569], [6.968, 1.035, 2.602], [3.788, 1.747, 0.973], [1.331, 9.062, 8.68], [2.653, 8.588, 4.431], [3.353, 8.769, 0.76], [1.317, 3.034, 6.871], [7.451, 8.616, 1.382], [0.585, 1.301, 10.737], [9.311, 0.921, 5.752], [5.837, 10.794, 10.009], [8.614, 8.871, 7.158], [10.019, 0.075, 2.61], [5.111, 5.472, 0.224], [7.078, 1.82, 7.905], [5.18, 4.861, 4.6], [4.013, 1.315, 4.74], [1.716, 5.47, 4.505], [6.278, 8.45, 4.211], [8.2, 6.494, 10.088], [8.91, 4.496, 4.921], [3.488, 6.406, 7.457]]}}, "run_times": ["melt and quench on the learned potential PET-MAD-S 1.6 (with VASP's single points, to correct its pressure), 6 runs (101 to 103 atoms): 6,118 to 8,147 s each on 4 vCPUs (AMD EPYC).", "r²SCAN+rVV10 relaxation in VASP, 6 runs (101 to 103 atoms): 439 to 1,358 s each on 16 vCPUs (AMD EPYC, Intel Xeon).", "r²SCAN response to a field in VASP, 4 runs (101 to 103 atoms): 1,287 to 2,538 s each on 16 vCPUs (AMD EPYC, Intel Xeon).", "r²SCAN+rVV10 force constants in VASP, 4 runs (101 to 103 atoms): 582 to 754 s each on 16 vCPUs (AMD EPYC).", "r²SCAN+rVV10 elastic constants in VASP, 6 runs (101 to 103 atoms): 804 to 1,239 s each on 16 vCPUs (AMD EPYC, Intel Xeon).", "HSE06 levels in VASP, 4 runs (101 to 103 atoms): 125 to 303 s each on 16 vCPUs (AMD EPYC, Intel Xeon).", "r²SCAN optical spectrum in VASP, 4 runs (101 to 103 atoms): 429 to 816 s each on 16 vCPUs (AMD EPYC, Intel Xeon)."]}